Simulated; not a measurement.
{"formula": "La2YTe4", "space_group": "Imma", "property": "orbital make-up of the electronic states", "method": {"name": "r²SCAN+rVV10, with Löwdin's projections of the states", "program": "our DFT code", "known_error": "In our tests on 61 crystals, our DFT code and VASP agreed within 0.05 eV on a centre and 1 point on a share nine times in ten, but another choice of orbitals often changes a share by 10 to 60% of itself, and typically moves a centre by 0.1 eV, or by 0.3 for an early metal's d and 0.7 for a metal's p."}, "notes": ["Our DFT code projects the states on free atoms' orbitals, made orthogonal by Löwdin's method, and our own script averages over energy, so counts and shares are approximate.", "A shell's centre is the mean energy of the middle 80% of its filled states, over all its element's atoms, and its marks are the means around their 10% and 90% points. Its count includes its share of the bonds, so a formally empty shell has one too.", "Energies are from the Fermi level, and states are counted down to −12 eV, or −17 for La 5d, Y 4d, Te 5s and Te 5p. A shell may have gaps between its marks, so its centre is a mean and needn't be a level. Weight in a distant band can pull a mark far out, and the centre too.", "Densities of states are of both spins, and are converged to about 5%, except beside narrow peaks and in dips. Those at the Fermi level are averaged over about 0.1 eV, so beside a steep edge they take in its tail.", "The rest of the states lies in shells that aren't named, such as most elements' outer s, or in no orbital, as between the atoms. Most metals' empty p shells aren't projected on, so their neighbours' counts and shares take in part of that weight.", "The d shells of La and Y are wide enough to take in part of the neighbours' states, so their weight in the filled states and at the Fermi level can be too high.", "The f shell of La is empty in the free atom, so its count is mixed in from other states, and its weight in the filled states and at the Fermi level depends much on the projection.", "These states are calculated without spin–orbit coupling, which would split Te 5p."], "structure": {"cell": {"a": 8.881, "b": 9.009, "c": 12.475}, "sites": [["La", "4a", 0, 0, 0], ["La", "4c", 0.25, 0.25, 0.25], ["Y", "4d", 0.25, 0.25, 0.75], ["Te", "8h", 0, 0.0103, 0.7395], ["Te", "8i", 0.2415, 0.25, 0.5051]], "relaxed_in": "r²SCAN+rVV10", "starting_structure": "a calculated one from the Alexandria database"}, "values": {"filled_shells": {"La 5d": {"electrons_per_atom": 2.0, "centre_eV": null, "lower_mark_eV": null, "upper_mark_eV": -0.8}, "La 4f": {"electrons_per_atom": 0.2, "centre_eV": -2.44, "lower_mark_eV": -4.8, "upper_mark_eV": -0.8}, "Y 4d": {"electrons_per_atom": 2.0, "centre_eV": null, "lower_mark_eV": null, "upper_mark_eV": -0.6}, "Te 5s": {"electrons_per_atom": 1.7, "centre_eV": -11.6, "lower_mark_eV": -12.1, "upper_mark_eV": -10.9}, "Te 5p": {"electrons_per_atom": 4.5, "centre_eV": -3.23, "lower_mark_eV": -4.4, "upper_mark_eV": -2.0}}, "states_at_the_fermi_level_per_eV_per_atom": 0.34, "mean_states_per_eV_per_atom_in_ranges_from_the_fermi_level": {"−1.5 to 0 eV": 0.096, "−0.3 to 0 eV": 0.26, "0 to 0.3 eV": 0.4, "0 to 1.5 eV": 1.59}, "shares_at_the_fermi_level_percent": {"La 5d": 51, "Y 4d": 27, "Te 5p": 9, "La 4f": 7, "the rest": 5}, "states_at_the_fermi_level_per_eV_per_atom_of_its_element": {"La 5d": 0.61, "La 4f": 0.087, "Y 4d": 0.65, "Te 5s": 0.002, "Te 5p": 0.054}}, "ground_state": {"method": "r²SCAN+rVV10", "program": "our DFT code", "energy_above_hull_meV_per_atom": 51, "magnetic_order": "none"}, "notes_on_the_results": {"notes": ["Part of La 5d lies far down, among the s bands, which pull its lower mark down to −9.1 eV, and can pull its centre too, which comes out at −3.39 eV, so neither is given as a value.", "Part of Y 4d lies far down, among the s bands, which pull its lower mark down to −9.0 eV, and can pull its centre too, which comes out at −3.45 eV, so neither is given as a value.", "Within 1.5 eV of the Fermi level the density of states, per eV and atom and averaged over about 0.1 eV, is highest (6.64) at +1.45 eV. Unaveraged, it is under 0.002, as in a gap or a very light band, from about −1.44 to −0.94 eV."]}, "run_times": {"this_property": ["Our DFT code, r²SCAN+rVV10 single point with density of states (14 atoms, 6×6×6 k-mesh, 11×11×11 k-mesh for the density of states): 1.9 min on 16 vCPUs (Intel Xeon)."]}}